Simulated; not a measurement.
{"formula": "Ca3Pt2Au", "space_group": "Cmmm", "property": "Mössbauer parameters", "of": {"nucleus": "197Au"}, "method": {"name": "r²SCAN", "program": "dft", "known_error": "Those of linear gold(I) were 11 to 38% too small, and those of square-planar gold(III) up to 1.9 mm/s off, most of all where the measured one is near zero."}, "notes": ["Spin–orbit coupling is left out, which can move the gradients at and beside Pt and Au. In our tests it moved some heavy elements' by next to nothing, and Bi's in Bi₂Se₃ by over half.", "The line was fitted to shifts from −1.47 to +2.45 mm/s, so one outside that range may be further off."], "values": {"sites": {"Au": {"isomer_shift_mm_per_s": null, "quadrupole_splitting_mm_per_s": -0.16, "Vzz_1e21_V_per_m2": -1.47, "asymmetry": 0.4, "Vzz_axis": "along b"}}}, "structure": {"cell": {"a": 4.969, "b": 14.851, "c": 3.533}, "sites": [["Ca", "2a", 0, 0, 0], ["Ca", "4i", 0, 0.3272, 0], ["Pt", "4j", 0, 0.1635, 0.5], ["Au", "2c", 0.5, 0, 0.5]], "relaxed_in": "r²SCAN", "starting_structure": "a calculated one from the Alexandria database"}, "ground_state": {"method": "r²SCAN", "program": "dft", "energy_above_hull_meV_per_atom": 33, "magnetic_order": "none"}, "notes_on_the_results": {"notes": ["The parameters are for atoms at rest. Velocities are for the γ ray of 77.3 keV. The splitting has the sign of eQVzz, for the ground level's tabulated quadrupole moment Q of +547 mb (Stone, IAEA, INDC(NDS)-0833, 2021).", "At Au the isomer shift comes out as +6.84 mm/s.", "At Au, a coarser mesh of k-points changes the quadrupole splitting by 0.04 mm/s.", "By Löwdin's projections in the DFT code, Au's d orbitals hold 9.71 electrons, and dxy + dx²−y² − (dxz + dyz)/2 − dz² is 0.00, with z along the axis of Vzz. These counts move charge from anions to cations, so they compare only between sites with like neighbours, and to about 0.03 electron. A positive imbalance makes Vzz more positive, but uneven p orbitals, which aren't counted, often outweigh it.", "The isomer shift is against a source in Pt, from the density at the nucleus by a straight line that is fitted to the measured shifts of 12 sites. It misses those by nearly a fifth of their range, so the shift isn't given as a value."]}, "run_times": {"this_property": ["r²SCAN single point with electric field gradients (6 atoms, 3,072 k-points): 2.9 min on 4 vCPUs (Intel Xeon).", "r²SCAN single point with electric field gradients on a coarser k-mesh as a check (6 atoms, 1,404 k-points): 34 s on 4 vCPUs (Intel Xeon).", "r²SCAN single point (6 atoms, 672 k-points): 16 s on 4 vCPUs (AMD EPYC).", "Together these used 15 vCPU-minutes."]}}